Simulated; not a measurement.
{"material": "amorphous Al₃₇Si₃₆B₂₇ oxide", "family": "silicate glasses and oxynitrides", "design": {"base": "Si", "second": "B", "second_percent": 27, "third": "Al", "third_percent": 37, "fourth": null, "fourth_percent": 0, "nitrogen": 0}, "nominal_atomic_percent": {"Al": 13.81, "B": 10.07, "O": 62.69, "Si": 13.43}, "method": "One cell of this glass, which learned potentials quenched from the melt and DFT then relaxed. One cell's values scatter about the glass's. Springs kept the hot anions from pairing. So fast a quench leaves more disorder than a real glass has, and the composition may really crystallise or unmix. VASP then calculated the cells in r²SCAN+rVV10 at one k-point, without spin. A cell counts as relaxed if no force is over 0.15 eV/Å. A learned potential proposes how the ions follow a strain or a field, and directions in which it slides are pinned. That can leave one cell's modulus a fifth too high. The moduli are Voigt's averages, an upper bound. Neighbours are counted within 1.32 times the cation's usual distance to its three nearest anions, and their means are over the cations. The mean bond length averages each kind of bond's median. The formation energy is from the elements' crystals and molecules, whose runs had their own cutoff and k-meshes, with no correction. The electrons' responses are plain r²SCAN's. The spectrum is of independent electrons on a finer mesh, with the empty bands raised by HSE06's shift. Tauc's line is fitted where α is 30,000 to 200,000 per cm, and no gap is given where it ends well below the cells' lowest transitions. The index is at 633 nm, from ε∞ in a finite field, with that spectrum's dispersion.", "check_against_measurements": {"summary": "Against measurements on dense films and bulk glasses of oxides and oxynitrides, this method's mean error, and its root-mean-square error in a change, were: density 1% low and 5% (45 cases); Young's modulus 18% low and 21% (29 cases); index 1% high and 3% (34 cases); dielectric constant κ 3% low and 37% (76 cases); Tauc gap 13% low and 23% (31 cases, and 1 with no value). Over amorphous materials of all sorts, they were 1% high and 2% for 50 bond lengths, and 1% high and 13% for 53 coordination numbers. No formation energy or thermal conductivity was compared.", "properties": {"density": {"bar": "met", "least_change_taken_as_resolved": "12%"}, "Young's modulus": {"bar": "missed, with an error in a change of 21% (23% among films), against a bar of 11% and 64% for predicting no change", "least_change_taken_as_resolved": "26%"}, "refractive index": {"bar": "missed, with an error in a change of 4.1% among films, against a bar of 3.5% and 19% for predicting no change", "least_change_taken_as_resolved": "7%"}, "dielectric constant κ": {"bar": "missed, with an error in a change of 37% (45% among films), against a bar of 15% and 90% for predicting no change", "least_change_taken_as_resolved": "57%"}, "Tauc gap": {"bar": "missed, with an error in a change of 23%, against a bar of 9% and 39% for predicting no change", "least_change_taken_as_resolved": "26%"}, "mean bond length": {"bar": "missed, with an error in a change of 2.7% among films, against a bar of 2% and 22% for predicting no change", "least_change_taken_as_resolved": "4%"}, "mean coordination number": {"bar": "missed, with an error in a change of 13% (15% among films), against a bar of 10% and 69% for predicting no change", "least_change_taken_as_resolved": "17%"}}}, "atoms_in_the_cell": {"Al": 14, "B": 10, "O": 64, "Si": 14}, "density_g_per_cm3": 2.381, "youngs_modulus_gpa": 80.086, "mean_coordination": 3.842, "mean_bond_length_angstrom": 1.624, "formation_energy_ev_per_atom": -2.908, "static_dielectric_constant": 4.988, "refractive_index": 1.525, "tauc_gap_ev": 6.782, "bulk_modulus_gpa": 55.77, "shear_modulus_gpa": 31.764, "electronic_dielectric_constant": 2.298, "hse06_gap_between_levels_at_gamma_ev": 6.075, "failures": [], "structure_from_the_learned_potential": {"cubic_cell_side_angstrom": 11.003, "positions_angstrom": {"Al": [[3.692, 2.817, 7.66], [10.609, 9.415, 2.445], [7.943, 8.137, 3.825], [3.617, 7.55, 2.394], [7.709, 2.091, 8.09], [8.561, 3.776, 5.452], [9.623, 4.503, 1.585], [6.721, 10.601, 2.076], [9.191, 7.566, 8.854], [0.176, 8.99, 10.151], [5.446, 1.338, 5.769], [1.341, 7.61, 7.511], [3.154, 7.294, 9.507], [6.613, 9.026, 7.353]], "B": [[1.025, 3.125, 8.496], [1.617, 5.247, 9.441], [3.39, 0.208, 7.105], [1.873, 8.471, 0.867], [3.682, 10.299, 1.963], [4.558, 10.774, 8.992], [4.011, 9.027, 7.224], [3.579, 4.067, 2.819], [6.77, 10.143, 4.885], [0.676, 7.83, 4.593]], "O": [[0.459, 6.56, 4.024], [2.736, 4.921, 2.184], [3.754, 1.388, 6.504], [7.751, 8.293, 8.34], [9.123, 7.366, 4.772], [5.917, 5.066, 10.96], [9.222, 5.504, 2.909], [8.846, 1.068, 8.813], [9.825, 4.891, 5.352], [8.537, 2.298, 4.574], [10.959, 7.995, 8.582], [3.236, 2.771, 3.002], [5.14, 0.363, 10.05], [4.992, 10.433, 1.982], [4.782, 7.208, 10.022], [6.74, 5.546, 7.454], [9.466, 8.282, 10.548], [7.302, 9.799, 3.613], [3.379, 10.042, 6.462], [4.708, 6.006, 5.708], [5.642, 10.831, 4.954], [4.961, 6.906, 1.608], [6.795, 4.484, 5.119], [7.558, 1.069, 2.294], [5.545, 2.342, 4.388], [8.4, 4.205, 0.418], [3.057, 8.23, 7.945], [9.668, 2.717, 2.247], [6.148, 2.491, 0.17], [7.204, 3.582, 2.739], [0.464, 8.94, 3.846], [8.462, 3.537, 7.196], [1.083, 7.871, 5.885], [7.433, 9.61, 5.935], [0.214, 5.021, 1.127], [10.158, 1.616, 10.993], [5.085, 9.698, 8.261], [5.077, 8.34, 6.451], [9.029, 5.812, 8.753], [4.34, 2.787, 9.254], [6.407, 7.424, 4.272], [0.593, 9.079, 0.992], [2.757, 0.211, 2.363], [2.038, 3.226, 7.631], [1.983, 7.148, 1.604], [10.332, 0.121, 2.263], [1.11, 2.067, 1.641], [9.02, 8.401, 2.186], [3.106, 9.07, 1.524], [3.554, 1.926, 0.565], [7.322, 3.629, 9.213], [7.45, 9.822, 0.705], [6.463, 1.435, 7.168], [10.988, 10.591, 9.579], [0.26, 2.016, 8.605], [0.775, 4.214, 9.345], [7.245, 7.233, 0.373], [1.989, 8.321, 10.428], [4.771, 4.579, 3.247], [3.355, 0.252, 8.504], [1.99, 6.177, 8.494], [4.858, 3.725, 6.781], [3.771, 7.823, 4.072], [2.293, 5.563, 10.631]], "Si": [[6.967, 3.861, 10.857], [10.605, 1.494, 1.517], [5.714, 6.658, 0.228], [6.012, 3.713, 3.811], [1.678, 5.568, 1.171], [2.662, 1.744, 1.893], [7.976, 4.793, 8.191], [8.205, 2.292, 3.002], [5.714, 4.959, 6.348], [9.925, 6.064, 4.252], [4.769, 1.919, 10.504], [10.306, 1.028, 9.482], [5.002, 7.443, 5.015], [8.259, 8.463, 0.67]]}}, "structure_relaxed_by_dft": {"cubic_cell_side_angstrom": 10.99, "positions_angstrom": {"Al": [[3.695, 2.813, 7.656], [10.595, 9.409, 2.441], [7.945, 8.129, 3.809], [3.612, 7.552, 2.388], [7.683, 2.082, 8.074], [8.556, 3.779, 5.446], [9.607, 4.506, 1.584], [6.728, 10.586, 2.064], [9.19, 7.545, 8.845], [0.18, 8.968, 10.133], [5.43, 1.334, 5.753], [1.349, 7.596, 7.5], [3.151, 7.275, 9.498], [6.612, 9.023, 7.348]], "B": [[1.018, 3.112, 8.494], [1.608, 5.236, 9.435], [3.377, 0.206, 7.085], [1.876, 8.477, 0.861], [3.691, 10.295, 1.967], [4.545, 10.757, 8.99], [4.015, 9.012, 7.215], [3.559, 4.068, 2.835], [6.772, 10.142, 4.875], [0.696, 7.822, 4.581]], "O": [[0.463, 6.549, 4.005], [2.72, 4.912, 2.181], [3.745, 1.39, 6.489], [7.755, 8.282, 8.327], [9.127, 7.376, 4.772], [5.904, 5.047, 10.946], [9.201, 5.489, 2.923], [8.819, 1.058, 8.794], [9.817, 4.903, 5.372], [8.528, 2.308, 4.562], [10.949, 7.976, 8.564], [3.216, 2.77, 3.026], [5.114, 0.347, 10.064], [5.004, 10.422, 1.983], [4.785, 7.185, 9.991], [6.725, 5.544, 7.466], [9.466, 8.251, 10.534], [7.311, 9.788, 3.601], [3.377, 10.023, 6.449], [4.705, 6.008, 5.699], [5.635, 10.821, 4.93], [4.946, 6.895, 1.596], [6.791, 4.488, 5.118], [7.548, 1.075, 2.28], [5.545, 2.35, 4.387], [8.391, 4.206, 0.414], [3.065, 8.205, 7.932], [9.652, 2.725, 2.234], [6.142, 2.475, 0.191], [7.188, 3.59, 2.726], [0.479, 8.931, 3.83], [8.43, 3.527, 7.184], [1.104, 7.848, 5.873], [7.432, 9.621, 5.936], [0.196, 5.051, 1.111], [10.129, 1.607, 10.975], [5.081, 9.691, 8.245], [5.093, 8.333, 6.438], [9.022, 5.793, 8.753], [4.346, 2.775, 9.248], [6.41, 7.416, 4.25], [0.592, 9.082, 0.986], [2.765, 0.215, 2.383], [2.043, 3.225, 7.64], [1.984, 7.152, 1.603], [10.304, 0.125, 2.265], [1.101, 2.063, 1.637], [9.019, 8.377, 2.179], [3.114, 9.07, 1.509], [3.547, 1.933, 0.584], [7.309, 3.607, 9.207], [7.459, 9.807, 0.694], [6.426, 1.424, 7.167], [10.967, 10.568, 9.566], [0.247, 2.007, 8.593], [0.77, 4.198, 9.354], [7.237, 7.214, 0.364], [1.99, 8.314, 10.408], [4.756, 4.585, 3.256], [3.348, 0.255, 8.489], [1.977, 6.164, 8.482], [4.852, 3.726, 6.779], [3.768, 7.825, 4.064], [2.294, 5.571, 10.62]], "Si": [[6.956, 3.843, 10.849], [10.581, 1.495, 1.511], [5.707, 6.64, 0.22], [6.004, 3.723, 3.809], [1.672, 5.574, 1.174], [2.651, 1.746, 1.91], [7.961, 4.778, 8.193], [8.19, 2.298, 2.992], [5.707, 4.961, 6.35], [9.917, 6.062, 4.256], [4.76, 1.912, 10.508], [10.281, 1.016, 9.461], [5.006, 7.441, 5.001], [8.256, 8.439, 0.663]]}}, "run_times": ["melt and quench on the learned potential PET-MAD-S 1.6 (with VASP's single points, to correct its pressure), 6 runs (99 to 102 atoms): 6,332 to 9,479 s each on 4 vCPUs (AMD EPYC).", "r²SCAN+rVV10 relaxation in VASP, 6 runs (99 to 102 atoms): 308 to 1,344 s each on 16 vCPUs (AMD EPYC, Intel Xeon).", "r²SCAN response to a field in VASP, 4 runs (99 to 102 atoms): 537 to 1,494 s each on 16 vCPUs (AMD EPYC, Intel Xeon).", "r²SCAN response to a field in VASP (again, by damped steps, as the Born charges had missed their sum rule), 3 runs (99 to 102 atoms): 975 to 3,214 s each on 16 vCPUs (AMD EPYC, Intel Xeon).", "r²SCAN+rVV10 force constants in VASP, 4 runs (99 to 102 atoms): 506 to 824 s each on 16 vCPUs (AMD EPYC, Intel Xeon).", "r²SCAN+rVV10 elastic constants in VASP, 6 runs (99 to 102 atoms): 534 to 1,084 s each on 16 vCPUs (AMD EPYC, Intel Xeon).", "HSE06 levels in VASP, 4 runs (99 to 102 atoms): 135 to 208 s each on 16 vCPUs (AMD EPYC).", "r²SCAN optical spectrum in VASP, 4 runs (99 to 102 atoms): 351 to 759 s each on 16 vCPUs (AMD EPYC)."]}